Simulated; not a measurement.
{"capacitor": "A film of wurtzite Al₀.₇₅Sc₀.₂₅N (0001), 8 cation planes thick, at the polar bulk's lattice, between Cr(111) electrodes", "model": "It's a periodic stack at 0 K, which starts as one domain with abrupt, coherent interfaces, though the search may move their outermost anions. One slab of the electrode joins the film's top to the next image's bottom, which shorts the capacitor. The cell's area is 35.9 Å², each plane has 4 of the film's cations, and the electrodes are strained onto it. The alloy is one ordered arrangement, with the same composition in every layer, and its rarer cations in zigzag chains of neighbours across the film, so its gap can differ from a random alloy's. Unless a change is named, the film starts stoichiometric, in whole bilayers. Polarisation is counted from the flat, layered form's, so it points to the metal-polar face.", "method": "Plane-wave PAW DFT in VASP 6.6.1 at 520 eV, with 4 irreducible k-points, Gaussian smearing of 0.15 eV and no spin. For each face the learned potential PET-MAD proposed structures, from a basin-hopping search of the registry and the outermost atoms' places, at one orientation of the electrode. Where it found several low ones, they were ranked by three DFT steps each, in a film of 6 cation planes whose middle was held as in the bulk. The whole stack's atoms and its third cell vector were then relaxed in r²SCAN+rVV10, with PET-MAD proposing the steps. Every other method is a single point on that structure. A barrier is the distance from the Fermi level to the film's band edge, extrapolated to its outermost cations along the straight line of the electrostatic potential at its middle's atoms, whose slope is the field. In a polar (001) fluorite that line is fitted with a tail from each face, which falls to 31% a plane, so its field is the one that the middle would have without the faces' distortions. r²SCAN+rVV10's edges are those of a crystal that repeats the film's middle, on a Γ-centred mesh and without spin–orbit coupling. Each other method's edges are those, moved by its difference from r²SCAN+rVV10 in the bulk. r²SCAN+rVV10, PBEsol, LDA and RPBE, whose gaps are too small, are each self-consistent in the whole stack. The values with HSE06's edges keep r²SCAN+rVV10's potential and Fermi level in the stack. The polarisation is the Berry phase of the crystal that repeats the middle, and the displacement field adds the electrons' response to the film's field, by PBEsol's optical permittivity. A layer's offset is null where it lacks a fifth or more of the bulk's anions. A contact is a pair within 1.2 times the sum of its covalent radii, and isn't a bond where anions lie between two metals.", "known_errors": "These ideal interfaces miss our marks against measured ones, which are rough, oxidised and full of defects. Our 52 barriers with HSE06's edges are a mean of 0.6 eV (28%) off, counting three that we couldn't calculate as wholly wrong, and their changes between electrodes 0.47 eV (94%), with 71% of signs right. In GaN the Fermi level always came out too near the valence band, by up to 1.2 eV. In our own tests, HSE06 in the whole stack differed from its edges alone by a mean of 0.15 eV, and by up to 0.7 (25%). An electrode twice as thick moved two stacks' barriers by up to 0.07 eV (3%), and Quantum ESPRESSO matched VASP's PBEsol barriers to a mean of 0.01 eV (under 1%). The barriers' changes on switching also miss our mark. Eight are a mean of 0.7 eV (130%) from measured ones, which is worse than guessing no change. SrRuO₃'s screening length on BaTiO₃ is 2.1 and 3.4 times two measured ones. An electrode twice as thick moved two stacks' changes by 0.05 eV (14 and 10%). Faces of nearly the same energy can have very different barriers, and the search can miss a lower one. Between HfO₂, Hf₀.₅Zr₀.₅O₂ and ZrO₂ on one electrode, beyond the usual shift between those films, 30% of the barriers differed by over 0.25 eV (14% of their mean), and the worst by 2.5 eV, which can reverse the change on switching. So such a difference may come from the face that was found, and not from the film or electrode.", "numerical_checks": "The relaxation took 6 DFT points, and left a largest force of 0.028 eV/Å. A single point with spin gave no converged result. A finer k-mesh moves PBEsol's barriers by up to 0.005 eV (0.1% of its gap), and the voltage across the film from 0.049 to 0.053 V (by 7%).", "doubts": ["The electrode is strained by up to 7.1%."], "the_film's_bulk": {"lattice": "stress-free", "atoms_in_its_cell": 16, "that_cell's_r²SCAN+rVV10_edges_A": [6.427, 6.459, 4.997], "angles_deg": [90.0, 90.0, 120.2], "gaps_eV": {"r²SCAN+rVV10": 4.12, "PBEsol": 3.58, "LDA": 3.53, "RPBE": 3.74, "TASK": 4.78, "HSE06": 5.05}, "the_polar_phase's_r²SCAN+rVV10_polarisation_across_the_film_uC_per_cm2": 117.3, "its_PBEsol_optical_permittivity": 5.38}, "the_electrodes": {"crystal": "bcc Cr", "face": "Cr(111)", "r²SCAN+rVV10_bulk_a_b_c_A": [2.82, 2.82, 2.82], "principal_strains_to_fit_the_film_percent": [-6.5, -7.1], "atomic_planes": 10, "atoms_in_its_first_plane": {"Cr": 3}}, "on_switching": {"about": "The downward state is the upward one inverted. Each polarity has its own lowest interfaces, so these include any change in their bonding or registry, which a real electrode may not follow. The effective screening length is ε₀ times the barrier's change over the displacement field's, and is negative where that bonding outweighs the imperfect screening.", "either_electrode": {"electron_barrier_with_the_polarisation_pointing_away_less_towards_it_eV": {"r²SCAN+rVV10": -0.07, "PBEsol": -0.05, "LDA": -0.03, "RPBE": -0.06, "the_methods_agree_in_sign": "too close to tell", "PBEsol_on_a_finer_k-mesh": -0.05}, "r²SCAN+rVV10_effective_screening_length_A": -0.003}}, "polarised_upwards": {"outcome": "It stays polar, with 99% of the bulk's polarisation across its middle.", "between_the_outermost_cation_planes_A": 17.55, "barriers_at_the_bottom_and_top_eV": {"HSE06's edges on r²SCAN+rVV10's line-up": {"for_electrons": [1.99, 2.06], "for_holes": [2.96, 2.89]}, "r²SCAN+rVV10": {"for_electrons": [1.66, 1.73], "for_holes": [2.37, 2.3]}, "PBEsol": {"for_electrons": [1.37, 1.42], "for_holes": [2.12, 2.07]}, "LDA": {"for_electrons": [1.33, 1.37], "for_holes": [2.11, 2.08]}, "RPBE": {"for_electrons": [1.47, 1.53], "for_holes": [2.17, 2.12]}, "PBEsol_on_a_finer_k-mesh": {"for_electrons": [1.37, 1.43], "for_holes": [2.12, 2.07]}}, "upward_field_in_the_film_MV_per_cm": {"r²SCAN+rVV10": 0.4, "PBEsol": 0.3, "LDA": 0.2, "RPBE": 0.3}, "r²SCAN+rVV10_in_the_middle": {"upward_polarisation_of_its_structure_at_no_field_uC_per_cm2": 116.3, "upward_displacement_field_uC_per_cm2": 116.5, "strain_across_the_film_percent": -0.2}, "r²SCAN+rVV10_cation_planes_from_the_bottom": {"height_A": [0.0, 2.49, 4.99, 7.49, 9.98, 12.47, 14.98, 17.55], "cations'_offset_above_their_layer's_anions_A": [0.51, 0.54, 0.55, 0.55, 0.54, 0.54, 0.57, 0.6], "that_offset_in_the_bulk_A": [0.55, 0.55, 0.55, 0.55, 0.55, 0.55, 0.55, 0.55], "states_at_the_Fermi_level_per_eV_and_cation": [0.022, 0.0013, 0.00015, 2.9e-05, 9e-05, 0.00075, 0.0056, 0.042], "cations'_mean_Bader_charge_e": [2.24, 2.26, 2.26, 2.26, 2.26, 2.26, 2.26, 2.07]}, "r²SCAN+rVV10_interfaces": {"bottom": {"outermost_cations_to_the_electrode's_first_plane_A": 2.24, "that_plane's_buckling_A": 0.16, "outermost_non-metals'_heights_beyond_those_cations_A": {"N": [0.3, 0.45, 0.47, 0.82]}, "contacts_from_the_film_to_the_electrode": [{"pair": "N–Cr", "per_nm2": 13.9, "shortest_and_mean_A": [1.89, 2.03]}, {"pair": "Al–Cr", "per_nm2": 13.9, "shortest_and_mean_A": [2.58, 2.87]}, {"pair": "Sc–Cr", "per_nm2": 11.1, "shortest_and_mean_A": [2.73, 3.25]}], "Bader_charge_of_the_electrode's_nearer_half_e_per_nm2": 3.62, "outermost_non-metals'_mean_Bader_charges_e": {"N": -2.07}, "search": "PET-MAD relaxed 192 structures, and DFT tried 2. In J/m² over the chosen one they had 0.00, 0.09 in r²SCAN+rVV10, roughly, and 0.00, 0.07 on PET-MAD."}, "top": {"outermost_cations_to_the_electrode's_first_plane_A": 1.86, "that_plane's_buckling_A": 0.8, "outermost_non-metals'_heights_beyond_those_cations_A": {"N": [-0.81, -0.68, -0.62, -0.27]}, "contacts_from_the_film_to_the_electrode": [{"pair": "N–Cr", "per_nm2": 5.6, "shortest_and_mean_A": [2.07, 2.15]}, {"pair": "Al–Cr", "per_nm2": 22.3, "shortest_and_mean_A": [2.47, 2.65]}, {"pair": "Sc–Cr", "per_nm2": 16.7, "shortest_and_mean_A": [2.73, 3.22]}], "Bader_charge_of_the_electrode's_nearer_half_e_per_nm2": -3.51, "outermost_non-metals'_mean_Bader_charges_e": {"N": -2.26}, "search": "PET-MAD relaxed 192 structures, and DFT tried 4. In J/m² over the chosen one they had 0.00, 0.21, 0.16, 0.28 in r²SCAN+rVV10, roughly, and 0.00, 0.11, 0.15, 0.20 on PET-MAD."}}, "r²SCAN+rVV10_structure": {"formula": "Sc8N32Al24Cr30", "cell_A": [[6.427, 0.0, 0.0], [-3.246, 5.584, 0.0], [-1.971, -2.622, 29.72]], "only_these_atoms_are_printed": "those from 0.7 Å inside the outermost cations' planes to 3.7 Å outside", "atoms_x_y_z_A": "Cr 3.22 0.13 -3.28; Cr 0.11 1.98 -3.19; Cr 3.24 3.84 -2.84; Cr 5.12 0.45 -2.30; Cr -0.73 3.85 -2.28; Cr 2.21 1.78 -2.14; N 3.10 3.42 -0.82; N 4.83 0.84 -0.47; N -0.22 3.73 -0.45; N 1.75 1.09 -0.30; Sc -3.08 5.42 -0.08; Al 4.69 2.64 0.00; Al -0.02 5.57 0.02; Al 1.45 2.89 0.06; N 3.30 0.00 16.87; N 4.75 2.77 16.93; N 3.12 5.44 17.28; Al 0.01 3.77 17.28; Al 3.01 3.57 17.41; Al 4.79 0.84 17.67; Sc 1.68 1.00 17.86; Cr -1.61 3.01 18.99; Cr 3.28 5.05 19.47; Cr 0.46 3.18 19.79; Cr 2.59 2.97 20.29; Cr 5.37 1.26 20.33; Cr -0.89 5.06 20.41; Cr 1.25 1.22 21.22"}}, "notes_on_the_results": {"doubts": ["In this stack, the top electrode's plane 1, counted from the film, rearranged, with atoms 1.1 Å (rms) from its crystal's sites."]}, "run_times": ["r²SCAN+rVV10 relaxation of the film's bulk crystal in VASP (16 atoms): 2,029 s on 32 vCPUs (AMD EPYC).", "r²SCAN+rVV10, PBEsol, LDA, RPBE, TASK band edges of the film's bulk crystal in VASP (16 atoms): 119 s on 32 vCPUs (AMD EPYC).", "HSE06 band edges of the film's bulk crystal in VASP (16 atoms): 1,373 s on 32 vCPUs (AMD EPYC).", "r²SCAN+rVV10 Berry phases and PBEsol optical permittivity of the film's bulk crystal in VASP (16 atoms): 1,141 s on 32 vCPUs (AMD EPYC).", "r²SCAN+rVV10 relaxation of an electrode's bulk crystal in VASP (2 atoms): 142 s on 16 vCPUs (AMD EPYC).", "search for an interface's structure with the learned potential PET-MAD, 2 runs (62 atoms): 287 to 308 s each on 32 vCPUs (AMD EPYC, Intel Xeon).", "first relaxation of a capacitor with the learned potential PET-MAD, 6 runs (78 to 94 atoms): 17 to 19 s each on 8 vCPUs (AMD EPYC).", "r²SCAN+rVV10 relaxation of a capacitor in VASP, with steps from PET-MAD, 6 runs (78 to 94 atoms): 1,117 to 2,456 s each on 32 vCPUs (AMD EPYC, Intel Xeon).", "r²SCAN+rVV10 single point of a capacitor in VASP, with Bader charges by critic2 (94 atoms): 635 s on 32 vCPUs (Intel Xeon).", "PBEsol, LDA, RPBE single points of a capacitor in VASP (94 atoms): 705 s on 32 vCPUs (AMD EPYC).", "PBEsol single point of a capacitor in VASP (94 atoms): 713 s on 32 vCPUs (AMD EPYC).", "r²SCAN+rVV10 single point of a capacitor with spin in VASP (94 atoms): 3,072 s on 32 vCPUs (AMD EPYC).", "r²SCAN+rVV10 single point of a capacitor with spin in VASP, with no result: 8,687 s on 32 vCPUs (Intel Xeon).", "single points of a capacitor in VASP, with no result: 974 s on 32 vCPUs (AMD EPYC).", "r²SCAN+rVV10 band edges and Berry phase of a crystal that repeats the film's middle in VASP (16 atoms): 124 s on 32 vCPUs (Intel Xeon)."]}